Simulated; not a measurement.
{"material": "amorphous SiO₂/largely crystalline HfO₂ with an oxide layer of 75% W and 25% Rb", "family": "dipole layers between amorphous silica and largely crystalline hafnia", "design": {"dopant": "W", "codopant": "Rb", "share": 25}, "added_cations_1e14_per_cm2": {"Rb": 1.81, "W": 5.44}, "method": "Learned potentials made this structure. NEP89 quenched the two films, and PET-MAD relaxed them, and then, with every mass set to 25 u, melted the middle of the stack at 5000 K, held it at 3200 K for 4.5 ps, cooled it to 1400 K in 9 ps and then to 100 K, and relaxed it. r²SCAN at 500 eV (PAW, Γ point, dipole correction) then relaxed it for up to 12 steps, towards 0.12 eV/Å. Atoms tagged 0 stayed where the potentials put them, and those tagged 2 moved as one body. The undoped stacks' and crystalline oxides' values were calculated beforehand in the DFT code, with the same PAW files. A threshold shift is the vacuum step of a blank, which is the same stack with a layer of HfO₂, less this stack's.", "check_against_measurements": "This method missed its check: for six elements, differences between mean shifts were 0.32 V off, where 0.25 was allowed and predicting no change gives 0.44. That supports a large change's direction, and not its size. The other quantities are unchecked. No measured shift was compared for Rb. No measured shift was compared for W.", "limits": "There is no silicon channel, gate metal or fixed charge, and the layer was put at the interface by hand. The potentials have no explicit long-range electrostatics. PET-MAD's energies favour large dipoles more than r²SCAN's do, so it probably exaggerates differences between layers. The slab's free faces can set its gap. The melt's height is fixed by an assumed volume for each oxide, which the added thickness mostly repeats.", "note": "This is one small glass. Its step scatters from glass to glass by 0.6 to 1.2 V, depending on the layer, so only the mean of many is a prediction. A state's shares are as the DFT code divides it among the atoms, and another division would give other shares.", "zero_of_the_shifts": "The blank only adds HfO₂ to HfO₂, which should shift nothing, yet its vacuum step lies 0.26 ± 0.05 V from that of the stack with no layer, for an unknown cause. So the zero of these shifts is unsure by about that much, and those from the blank were mostly more negative than the measured ones.", "threshold_shift_of_all_cells_V": {"mean": -0.943, "standard_error": 0.091, "cells": 125, "mean_from_the_stack_with_no_layer": -0.665}, "r2SCAN": {"vacuum_step_hafnia_less_silica_eV": 0.497, "slab_gap_eV": 2.643, "highest_filled_state_shares": {"O": 0.95, "Si": 0.0, "Hf": 0.04, "W": 0.01, "Rb": 0.0}, "lowest_empty_state_shares": {"O": 0.4, "Si": 0.02, "Hf": 0.0, "W": 0.58, "Rb": 0.0}, "threshold_shift_V": -0.951, "largest_force_left_eV_per_angstrom": 0.108, "dopants": {"Rb": {"effective_coordination_number": 8.33, "oxygen_bond_angstrom": 2.959, "share_of_its_oxygens_on_Si": 0.35, "share_of_its_oxygens_on_Hf": 0.59}, "W": {"effective_coordination_number": 4.49, "oxygen_bond_angstrom": 1.841, "share_of_its_oxygens_on_Si": 0.14, "share_of_its_oxygens_on_Hf": 0.64}}, "Si_O_Si_bridges": 45, "oxygens_on_one_Si": 6, "O_O_bonds": 0}, "structure_from_the_learned_potentials": {"cell_angstrom": [10.5, 10.5, 31.0], "elements": "O O Si Si Si O O O Si O O Si O O Si O Si O Si Si O O O O O Si O Si O O O O Si O Si Si O O Si O O O O Si O O O O O O Si O O Si O O O O O O Si O Si O Si Si O O O Si Si O O O O O O O Hf O O Hf O Hf O Hf Hf O Hf O Hf Hf O O Hf O O O Hf O O O O O O Hf O O Hf O O Hf O O Hf O Hf O Hf O Hf Hf Hf O Hf O Hf O O O Hf O O O O O O O O O Hf O O Hf W W O O Rb O W Rb O O W O W O O O O O O O W O O O O O O", "tags": "111000111001100110111010000111100000001000100111101011110011111010111000221111211121221112211211222122211221112111112111122122111212121122111112111111111111111111111111111", "positions_angstrom": [[5.305, 9.19, 10.926], [9.457, 0.782, 10.894], [0.361, 6.15, 11.219], [5.177, 0.056, 7.122], [10.236, 8.836, 7.508], [8.065, 0.122, 8.821], [0.684, 1.68, 18.057], [2.161, 9.474, 10.512], [7.844, 2.791, 14.007], [1.141, 4.42, 7.901], [4.697, 5.555, 5.941], [0.102, 3.781, 13.231], [2.619, 2.101, 14.832], [2.021, 5.082, 5.537], [1.091, 3.98, 6.335], [0.824, 7.547, 11.848], [5.39, 7.621, 11.365], [6.965, 6.523, 7.085], [9.074, 10.05, 9.934], [4.801, 5.008, 9.716], [1.035, 6.157, 9.749], [5.476, 10.496, 8.685], [7.866, 7.015, 9.325], [4.266, 1.364, 6.723], [8.49, 2.088, 7.092], [3.159, 6.142, 6.067], [2.283, 10.496, 5.751], [5.221, 0.191, 10.275], [0.55, 4.744, 11.99], [1.35, 1.49, 10.667], [4.884, 6.571, 10.223], [9.384, 10.019, 6.712], [2.674, 8.983, 6.265], [4.204, 9.258, 6.842], [2.622, 1.268, 6.735], [8.585, 3.684, 6.748], [8.774, 4.814, 7.929], [2.877, 6.382, 7.654], [2.324, 0.515, 9.86], [6.706, 0.15, 6.516], [2.934, 7.616, 5.383], [1.292, 8.655, 7.097], [10.414, 1.238, 15.609], [8.154, 0.487, 7.243], [1.854, 2.555, 6.157], [8.52, 8.954, 10.972], [3.215, 4.689, 9.579], [0.728, 10.158, 12.535], [5.484, 3.989, 10.779], [9.471, 7.399, 7.315], [5.536, 2.783, 11.857], [7.084, 4.106, 6.158], [6.906, 7.188, 11.707], [0.283, 1.03, 11.784], [5.992, 1.346, 11.184], [4.796, 7.324, 12.82], [10.009, 3.853, 5.902], [5.543, 4.683, 8.305], [2.638, 8.467, 13.198], [9.255, 6.286, 11.296], [8.207, 7.391, 10.827], [3.748, 7.231, 15.343], [1.639, 8.924, 11.999], [2.164, 1.002, 8.295], [3.488, 7.163, 13.762], [2.068, 5.464, 8.718], [7.414, 2.995, 15.599], [3.787, 0.901, 10.354], [6.656, 3.161, 12.969], [8.352, 6.4, 7.947], [6.032, 5.204, 6.831], [10.206, 9.215, 9.088], [9.376, 3.36, 23.972], [1.871, 10.221, 23.353], [6.705, 1.727, 20.565], [5.574, 2.916, 18.052], [7.608, 6.844, 20.41], [4.476, 1.417, 21.933], [3.313, 8.621, 23.802], [6.535, 7.89, 17.954], [7.769, 4.5, 21.985], [8.884, 8.568, 20.111], [9.955, 8.705, 25.617], [5.915, 3.819, 22.648], [1.901, 1.626, 25.278], [3.082, 1.585, 23.615], [4.996, 6.922, 16.954], [2.504, 5.192, 21.706], [3.6, 5.215, 19.824], [4.13, 3.403, 23.768], [8.688, 1.442, 23.768], [0.472, 0.078, 21.664], [7.539, 9.125, 21.838], [6.812, 4.777, 24.513], [5.955, 0.068, 22.663], [1.706, 1.694, 21.93], [9.767, 7.055, 23.731], [7.214, 7.768, 25.543], [5.938, 6.641, 24.592], [2.951, 8.135, 21.892], [9.882, 10.196, 23.477], [1.506, 3.577, 23.479], [1.982, 8.673, 25.432], [6.761, 2.023, 23.236], [2.249, 10.446, 16.585], [0.628, 6.947, 25.192], [1.725, 6.837, 23.493], [6.592, 0.029, 16.603], [6.088, 7.456, 21.601], [7.776, 4.175, 19.018], [1.894, 5.052, 25.501], [1.258, 3.55, 21.346], [0.206, 2.234, 12.806], [2.23, 9.911, 20.221], [8.316, 0.791, 15.986], [7.551, 10.113, 19.32], [8.721, 5.265, 23.733], [6.453, 5.213, 16.876], [5.888, 9.853, 18.283], [10.16, 3.184, 19.927], [1.065, 6.88, 21.415], [3.025, 5.198, 23.793], [0.513, 3.409, 25.173], [5.086, 5.772, 22.792], [8.384, 8.564, 24.138], [9.897, 1.444, 25.46], [8.827, 5.218, 20.412], [10.332, 5.121, 21.901], [4.462, 0.561, 18.891], [7.381, 10.358, 24.136], [4.707, 2.106, 20.064], [9.918, 5.235, 25.513], [6.476, 7.678, 15.584], [5.398, 8.413, 23.355], [7.443, 6.896, 23.154], [10.058, 6.749, 19.961], [3.943, 6.788, 24.853], [4.309, 0.045, 24.04], [8.944, 6.602, 15.932], [4.687, 6.866, 20.301], [8.51, 1.411, 19.828], [0.022, 8.58, 21.54], [9.913, 10.414, 19.933], [0.689, 10.294, 25.066], [0.742, 3.59, 18.244], [3.126, 3.778, 14.076], [4.098, 8.486, 18.23], [8.26, 1.95, 17.776], [7.042, 5.784, 13.964], [2.869, 3.11, 20.02], [7.039, 3.627, 17.463], [1.109, 7.344, 17.112], [5.14, 4.077, 20.736], [8.846, 9.374, 15.66], [8.061, 7.966, 16.523], [9.044, 3.876, 13.699], [1.532, 1.473, 16.317], [1.427, 4.919, 19.304], [9.023, 8.255, 18.101], [9.362, 1.49, 21.829], [8.163, 1.235, 14.03], [4.253, 4.209, 15.26], [3.014, 5.607, 13.396], [2.083, 3.305, 16.999], [3.463, 8.661, 20.037], [5.105, 9.278, 20.853], [2.279, 7.197, 19.745], [4.09, 2.957, 12.678], [9.977, 4.314, 17.327], [3.955, 5.576, 17.939], [1.201, 4.094, 14.365]]}, "structure_after_r2SCAN": {"cell_angstrom": [10.5, 10.5, 31.0], "elements": "O O Si Si Si O O O Si O O Si O O Si O Si O Si Si O O O O O Si O Si O O O O Si O Si Si O O Si O O O O Si O O O O O O Si O O Si O O O O O O Si O Si O Si Si O O O Si Si O O O O O O O Hf O O Hf O Hf O Hf Hf O Hf O Hf Hf O O Hf O O O Hf O O O O O O Hf O O Hf O O Hf O O Hf O Hf O Hf O Hf Hf Hf O Hf O Hf O O O Hf O O O O O O O O O Hf O O Hf W W O O Rb O W Rb O O W O W O O O O O O O W O O O O O O", "tags": "111000111001100110111010000111100000001000100111101011110011111010111000221111211121221112211211222122211221112111112111122122111212121122111112111111111111111111111111111", "positions_angstrom": [[5.369, 9.273, 10.922], [9.488, 0.817, 10.857], [0.425, 6.224, 11.199], [5.177, 0.056, 7.122], [10.236, 8.836, 7.508], [8.065, 0.122, 8.821], [0.94, 2.056, 18.092], [2.204, 9.543, 10.526], [7.934, 3.043, 13.955], [1.141, 4.42, 7.901], [4.697, 5.555, 5.941], [0.2, 3.883, 13.178], [2.798, 2.245, 14.863], [2.021, 5.082, 5.537], [1.091, 3.98, 6.335], [0.901, 7.615, 11.82], [5.42, 7.688, 11.307], [6.965, 6.523, 7.085], [9.089, 10.067, 9.935], [4.809, 5.076, 9.704], [1.041, 6.224, 9.699], [5.476, 10.496, 8.685], [7.904, 7.02, 9.327], [4.266, 1.364, 6.723], [8.49, 2.088, 7.092], [3.159, 6.142, 6.067], [2.283, 10.496, 5.751], [5.257, 0.27, 10.276], [0.682, 4.814, 11.922], [1.376, 1.552, 10.652], [4.899, 6.658, 10.142], [9.384, 10.019, 6.712], [2.674, 8.983, 6.265], [4.204, 9.258, 6.842], [2.622, 1.268, 6.735], [8.585, 3.684, 6.748], [8.774, 4.814, 7.929], [2.877, 6.382, 7.654], [2.355, 0.57, 9.87], [6.706, 0.15, 6.516], [2.934, 7.616, 5.383], [1.292, 8.655, 7.097], [10.577, 1.578, 15.633], [8.154, 0.487, 7.243], [1.854, 2.555, 6.157], [8.531, 8.98, 10.976], [3.223, 4.727, 9.593], [0.74, 10.235, 12.521], [5.533, 4.097, 10.759], [9.471, 7.399, 7.315], [5.6, 2.905, 11.844], [7.084, 4.106, 6.158], [6.914, 7.192, 11.663], [0.298, 1.105, 11.766], [6.02, 1.455, 11.161], [4.794, 7.406, 12.737], [10.009, 3.853, 5.902], [5.543, 4.683, 8.305], [2.664, 8.585, 13.23], [9.32, 6.353, 11.316], [8.239, 7.411, 10.829], [3.947, 7.465, 15.309], [1.673, 9.006, 12.017], [2.164, 1.002, 8.295], [3.556, 7.301, 13.77], [2.068, 5.464, 8.718], [7.56, 3.34, 15.537], [3.823, 0.98, 10.328], [6.733, 3.345, 12.914], [8.352, 6.4, 7.947], [6.032, 5.204, 6.831], [10.206, 9.215, 9.088], [9.699, 3.795, 23.913], [2.194, 10.656, 23.294], [6.996, 2.132, 20.464], [5.816, 3.365, 18.045], [7.909, 7.277, 20.362], [4.779, 1.826, 21.872], [3.636, 9.056, 23.743], [6.792, 8.273, 17.907], [8.074, 4.936, 21.917], [9.193, 8.983, 20.058], [10.278, 9.139, 25.558], [6.237, 4.248, 22.598], [2.224, 2.061, 25.219], [3.405, 2.019, 23.556], [5.236, 7.325, 16.915], [2.787, 5.621, 21.631], [3.898, 5.63, 19.781], [4.453, 3.838, 23.709], [9.011, 1.876, 23.708], [0.785, 0.499, 21.61], [7.841, 9.568, 21.764], [7.135, 5.212, 24.453], [6.287, 0.495, 22.617], [2.002, 2.122, 21.88], [10.09, 7.489, 23.672], [7.537, 8.202, 25.484], [6.261, 7.076, 24.532], [3.296, 8.565, 21.838], [10.204, 10.63, 23.418], [1.829, 4.011, 23.419], [2.305, 9.107, 25.373], [7.082, 2.45, 23.162], [2.301, 10.642, 16.637], [0.951, 7.382, 25.133], [2.048, 7.271, 23.434], [6.778, 0.415, 16.603], [6.382, 7.87, 21.545], [8.053, 4.688, 18.896], [2.217, 5.486, 25.442], [1.541, 3.965, 21.307], [0.217, 2.33, 12.754], [2.534, 10.349, 20.179], [8.483, 1.154, 15.979], [7.886, 10.52, 19.235], [9.044, 5.699, 23.674], [6.663, 5.608, 16.77], [6.157, 10.237, 18.313], [10.437, 3.65, 19.854], [1.348, 7.3, 21.387], [3.348, 5.632, 23.734], [0.836, 3.844, 25.113], [5.406, 6.211, 22.728], [8.707, 8.999, 24.079], [10.22, 1.879, 25.401], [9.121, 5.644, 20.343], [10.626, 5.548, 21.849], [4.738, 0.993, 18.814], [7.704, 10.792, 24.077], [4.975, 2.52, 20.012], [10.24, 5.67, 25.454], [6.7, 8.086, 15.528], [5.721, 8.847, 23.296], [7.763, 7.338, 23.092], [10.366, 7.162, 19.911], [4.266, 7.222, 24.794], [4.632, 0.48, 23.981], [9.156, 6.978, 15.855], [4.982, 7.276, 20.234], [8.816, 1.818, 19.773], [0.335, 9.007, 21.494], [10.222, 10.826, 19.878], [1.012, 10.729, 25.007], [1.045, 4.014, 18.184], [3.248, 3.897, 14.082], [4.351, 8.9, 18.174], [8.491, 2.393, 17.727], [7.157, 6.039, 14.034], [3.126, 3.525, 19.96], [7.275, 4.047, 17.407], [1.344, 7.725, 17.074], [5.417, 4.48, 20.698], [9.064, 9.76, 15.624], [8.292, 8.343, 16.477], [9.142, 4.096, 13.595], [1.683, 1.716, 16.376], [1.749, 5.367, 19.163], [9.278, 8.611, 18.04], [9.671, 1.927, 21.758], [8.273, 1.494, 14.017], [4.462, 4.335, 15.177], [3.04, 5.756, 13.482], [2.323, 3.6, 16.917], [3.737, 9.072, 19.984], [5.423, 9.686, 20.719], [2.555, 7.628, 19.707], [4.153, 3.075, 12.65], [10.289, 4.714, 17.242], [4.228, 5.969, 17.889], [1.289, 4.154, 14.317]]}, "run_times": ["melt and quench of 2 cells with the learned potential PET-MAD, 64 runs (171 atoms): 2,789 to 5,677 s each on 4 vCPUs (AMD EPYC, Intel Xeon).", "r²SCAN relaxation, 128 runs (171 atoms): 146 to 1,477 s each on 16 vCPUs (AMD EPYC, Intel Xeon).", "HSE06 single point, 4 runs (171 atoms): 483 to 1,180 s each on 16 vCPUs (AMD EPYC, Intel Xeon)."]}